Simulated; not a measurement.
{"formula": "ZrFe", "space_group": "Cmcm", "property": "magnetic ground state among collinear orders", "method": {"name": "r²SCAN", "program": "dft", "known_error": "On metals of V to Ni other than oxides and halides in our tests, it told rightly whether a magnet has a net moment or is an antiferromagnet in 82 of 96, made strong magnets' net moments 14% too large on average, and gave moments to 13 of 22 that have no magnetic order. Its competing phases and elements may have used any of our builds. Put on one zero, their energies agreed within 0.13 meV per atom in nine of ten, but about one magnetic run in fifty ended in another state."}, "notes": ["The moments are spins alone, and a site's is that within a sphere whose radius is about 0.4 of its atom's shortest bond.", "r²SCAN puts the magnetic metals Cr, Fe and Co too low in energy beside many of their compounds, so one that has been made can seem unstable, most of all where that element is among its competing phases.", "Plain r²SCAN's moments in the antiferromagnetic metals that we tested were about right where the measured ones are large, but 1 to 2 μB too high where those are about 2 μB or less. Plain r²SCAN also gives moments, small or large, to many metals that have no magnetic order."], "caution": "Some of these results are doubtful; see the notes after them.", "values": {"magnetic_order": "antiferromagnetic", "kind_of_order_is_decided_in_this_method": true, "net_moment_μB_per_formula_unit": 0.0, "site_moments_μB": {"Zr": [0.26, -0.26], "Fe": [2.45, -2.45]}, "list_of_orders": [{"order": "the ground state's order (spins opposed in none of the Fe–Fe pairs at 2.44 Å, none at 3.47 Å, all at 4.57 Å and all at 5.54 Å)", "energy_meV_per_magnetic_atom": -30}, {"order": "parallel spins", "energy_meV_per_magnetic_atom": 0}, {"order": "spins opposed in none of the Fe–Fe pairs at 2.44 Å, all at 3.47 Å, half at 4.57 Å and half at 5.54 Å", "energy_meV_per_magnetic_atom": 95}, {"order": "spins opposed in half of the Fe–Fe pairs at 2.44 Å, none at 3.47 Å, half at 4.57 Å and all at 5.54 Å", "energy_meV_per_magnetic_atom": 122}, {"order": "spins opposed in all of the Fe–Fe pairs at 2.44 Å, none at 3.47 Å, all at 4.57 Å and none at 5.54 Å", "energy_meV_per_magnetic_atom": 162}]}, "structure": {"cell": {"a": 3.447, "b": 10.409, "c": 3.906}, "sites": [["Zr", "4c", 0, 0.1462, 0.25], ["Fe", "4c", 0, 0.4286, 0.25]], "relaxed_in": "r²SCAN", "starting_structure": "a guess, made by putting other elements into a known structure and scaling its cell"}, "ground_state": {"method": "r²SCAN", "program": "dft", "energy_above_hull_meV_per_atom": 171}, "notes_on_the_results": {"notes": ["By their coarse meshes of k-points, the list's energies can be several meV off.", "Another structure of this formula, one built by analogy with a form of ZrCo, in space group Pm-3m, lies 52 meV per atom below the crystal.", "Spins are parallel out to 4.23 Å, and opposed in all of the Fe–Fe pairs at 4.54 Å and in none at 5.21 Å. The spins form alternating (100) layers, 1.7 Å apart.", "This is the lowest state found from 16 collinear starts. The list's distances and energies, per Fe, are from rougher runs with fewer k-points, on the structure relaxed from parallel spins. With the two compared states relaxed and with the full k-points, this state lies 31 meV per Fe below parallel spins. The list leaves out further states, from +124 up."]}}